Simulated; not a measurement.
{"formula": "TlTbTe2", "space_group": "R-3m", "property": "lattice thermal conductivity", "of": {"temperature_K": 600}, "method": {"name": "the phonons' Boltzmann equation with three-phonon, four-phonon and isotope scattering, and wave-like tunnelling between branches, on forces from r²SCAN+rVV10", "program": "Our DFT code, phono3py 4.13 and FourPhonon 1.3, with our own scripts for the force constants", "known_error": "In our tests near 300 K, some in PBEsol, crystals that were too anharmonic for this method or had imaginary modes came out at 0.3 to 4 times the measured value."}, "notes": ["The crystal is taken as perfectly ordered, and any mixing of its elements on one kind of site, as in a solid solution, would usually lower the conductivity, and greatly if their masses differ widely.", "Wavevectors q are in the reciprocal axes of the conventional cell.", "The vibrations are calculated without spin–orbit coupling, which can shift them with such heavy atoms.", "Our tests of these vibrations against measurement had no crystal with a partly filled 4f shell in the core.", "The remaining notes are on the crystal's structure and ground state.", "Tb is calculated as trivalent, with its 4f electrons held in the core, so their moment and levels are left out. Its PAW file is pslibrary's, regenerated with an added f projector that was set by agreement with VASP.", "Without spin–orbit coupling, a narrow gap in r²SCAN+rVV10 of a compound of Sb, Te, Hg or Tl can be too wide as well as too narrow.", "With spin–orbit coupling a gap in r²SCAN+rVV10 is usually too narrow, so it needn't be nearer the real one than the gap without.", "The ground state's values with spin–orbit coupling are our DFT code's without it, plus the changes that VASP finds in r²SCAN, since our DFT code can't add it with our PAW files that hold 4f electrons in the core."], "caution": "Some of these results are doubtful; see the notes after them.", "structure": {"cell": {"a": 4.416, "c": 24.267}, "sites": [["Tl", "3a", 0, 0, 0], ["Tb", "3b", 0, 0, 0.5], ["Te", "6c", 0, 0, 0.2388]], "relaxed_in": "r²SCAN+rVV10", "starting_structure": "a calculated one from the Materials Project"}, "values": {"conductivity_W_per_m_K": null}, "ground_state": {"method": "r²SCAN+rVV10", "program": "our DFT code", "energy_above_hull_meV_per_atom": 0, "magnetic_order_without_4f_moments": "none"}, "notes_on_the_results": {"notes": ["The conductivity isn't settled, since in displacements as large as thermal motion's at 600 K the cubic forces are 31.7% of the harmonic ones, and we trust force constants of the lattice at rest only up to 30%. Its phonons' widths are on average 7.7% of their frequencies. The fitted force constants give no imaginary phonon.", "The solution itself came to 0.63 W/(m K), as a mean over directions. That and the figures below may be far off, and count as no values. In our tests, crystals that were too anharmonic mostly came out at 0.4 to 0.9 times their measured conductivities, but CuI at 4 times. The force constants were fitted to the forces in 108 randomly displaced supercells, with Born charges found by perturbation theory in our DFT code with r²SCAN.", "By direction, the solution came to 0.66 W/(m K) in the plane of a and b, and 0.58 along c.", "The heat capacity is 1.21 MJ/(m³ K). In displacements as large as classical thermal motion's, the cubic forces are 32% of the harmonic ones. The strongest bonds set that figure, which says little of a loosely held atom. Over all the modes, most of which carry little heat, the phonons' widths are on average 7.7% of their frequencies. Four-phonon collisions make 27% of the scattering of those that carry the heat.", "Half of the heat is carried by phonons below 27 cm⁻¹, and nine tenths below 98, in a spectrum that reaches 161. Half is carried by free paths of over 7.7 nm, in modes that hold 1.8% of the heat capacity. Half is carried by phonons that are faster than 1.4 km/s, and half by those that live longer than 4.7 ps. These medians follow whichever modes still carry the heat, so more scattering can raise them.", "By frequency, in steps of 20 cm⁻¹ from zero, the shares of the heat are 34, 40, 7, 8, 1, 3 and 6%, with 1% above 140. By branch, counted from the lowest at each wavevector, the first 6 carry 34, 25, 16, 3, 6 and 5%, and the other 6 together 11%.", "These are the 8 modes with the largest shares of the heat on this mesh of 3,969 wavevectors, each with its number of equivalent wavevectors, its frequency, speed and lifetime, and their joint share: branch 3 at q = (1/21, 0, 0), ×6, 12 cm⁻¹, 3.2 km/s, 26 ps, 3.8%; branch 2 at q = (1/21, 0, 1/3), ×6, 10 cm⁻¹, 1.8 km/s, 73 ps, 3.3%; branch 1 at q = (0, 1/21, 1/3), ×6, 9 cm⁻¹, 1.6 km/s, 94 ps, 3.2%; branch 3 at q = (0, 0, 1/3), ×2, 13 cm⁻¹, 2.8 km/s, 48 ps, 2.3%; branch 2 at q = (1/21, 0, 0), ×6, 7 cm⁻¹, 2.0 km/s, 31 ps, 1.9%; branch 1 at q = (1/21, 0, 0), ×6, 7 cm⁻¹, 2.0 km/s, 31 ps, 1.9%; branch 1 at q = (1/21, 0, 1/3), ×6, 9 cm⁻¹, 1.4 km/s, 62 ps, 1.8%; branch 2 at q = (1/21, 1/21, 1/3), ×12, 14 cm⁻¹, 2.0 km/s, 18 ps, 1.7%. The modes nearest Γ also stand for the longer waves that the mesh misses, so their shares, and those of the lowest frequencies, depend on the mesh. The four-phonon rates are sampled at random, so the lifetime and share of a mode that is scattered mostly that way can be far off.", "It would be 38% higher without four-phonon scattering, the same with one isotope of each element, and 1% lower by relaxation times, which treat every collision as resisting the flow. Tunnelling between modes gives 16% of it, or 0.10 W/(m K), which is left out of the shares of the heat above. Our own correction for the longest sound waves, which phono3py's mesh samples poorly, gives 7% of the conductivity. In grains of 100 nm, whose walls scatter every phonon, it is 0.54 W/(m K), or 86% as much. That includes 0.10 W/(m K) of tunnelling, which was calculated again with the walls' scattering added to the modes' widths. Of the heat in those grains, tunnelling aside, half is carried below 31 cm⁻¹ and nine tenths below 111, and the lowest three branches carry 71%. With tunnelling, the conductivity within such a grain is 0.58 W/(m K) along a, 0.58 along b and 0.45 along c. Tunnelling isn't calculated again for the mean values without four-phonon scattering and with one isotope of each element, but is held at 0.10 W/(m K).", "By the fitted force constants, the lowest optical mode at Γ is 44 cm⁻¹, moving the atoms mostly perpendicular to c, with 66% of its kinetic energy on Tl, 18% on Tb and 15% on Te; and the lowest mode of the waves that double the cell, at q = (0, 1/2, 1), is 31 cm⁻¹, with 68% of its kinetic energy on Tl, 20% on Te and 13% on Tb. Under 40 cm⁻¹ the fit can be off by tens of cm⁻¹, and can hide a weak instability. A mode can be low because its atoms are heavy, so these shares needn't show which atom is held most loosely.", "At 600 K its phonons are strongly damped. Heat then also shifts their frequencies, which is left out, and can change the value by a third or more. The 4f levels of Tb, which scatter phonons and hold heat in a real crystal, are left out.", "A separate calculation of its harmonic spectrum, by frozen waves, found no imaginary mode at its own wavevectors.", "The remaining notes are on the crystal's structure and ground state.", "The ground state's band edges weren't searched for again with spin–orbit coupling, so its gap with that may be too wide."]}, "run_times": {"this_property": ["Drawing of randomly displaced supercells: 1 s on 4 vCPUs (Intel Xeon).", "Our DFT code, r²SCAN+rVV10 single point, 58 runs: from 10 s (20 atoms, 16 k-points) to 26 s (32 atoms, 18 k-points) on 16 vCPUs (AMD EPYC), summing to 14 min.", "Our DFT code, r²SCAN+rVV10 single point, 54 runs: from 10 s (16 atoms, 2×2×2 k-mesh) to 25 s (24 atoms, 2×2×2 k-mesh) on 4 vCPUs (AMD EPYC), summing to 16 min.", "Our DFT code, r²SCAN DFPT permittivity and Born charges with their ground state (4 atoms, 108 k-points, 864-point k-mesh for the field's response in a reduced basis, 1,176-point k-mesh for the sum of the electric susceptibility): 2.3 min on 4 vCPUs (AMD EPYC).", "phono3py and FourPhonon, phonon Boltzmann transport with three-phonon scattering and randomly sampled four-phonon processes, after a fit of force constants to given forces (4 atoms, 3,969 three-phonon q-points): 2.6 min on 16 vCPUs (AMD EPYC).", "Together these used 5.6 vCPU-hours."]}}